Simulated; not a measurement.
{"formula": "BaZn3V2O8(OH)2", "space_group": "R-3m", "property": "point defect", "of": {"defect": "H vacancy"}, "method": {"name": "HSE06 supercell at one k-point, with the atoms held where r²SCAN left them after a search in PBEsol, and corrected for its size", "program": "VASP 6.6.1, with our DFT code for the band gap and the permittivities, and pydefect 0.10.1 for the correction"}, "notes": ["VASP then ran HSE06 on six of the defect's structures and on the perfect cell, with the atoms held. Those are the states that were stable in r²SCAN or might become so, and the hybrid hasn't tested any other charge. The valence-band top is the perfect cell's highest level, moved by r²SCAN's step from its k-point to the true top, and the gap of 4.7 eV is HSE06's by our DFT code.", "Only the nearest neighbours are listed, so longer bonds may be left out.", "In such a compound of V, HSE06's gap may be too wide as well as too narrow, and the levels' depths err with it.", "The remaining notes are on the crystal's structure and ground state.", "In our tests on thirteen oxides of pentavalent V, the gap in r²SCAN was from 13% narrower than the measured one to 30% wider, and more often wider."], "caution": "Some of these results are doubtful; see the notes after them.", "values": {"host_band_gap_eV": 4.66, "stable_charges": [2, -1], "further_charges_may_be_stable": true, "transition_levels": [{"charges": "+2/-1", "above_valence_band_eV": 1.14, "below_conduction_band_eV": 3.52}]}, "structure": {"cell": {"a": 5.941, "c": 20.941}, "sites": [["Ba", "3a", 0, 0, 0], ["Zn", "9d", 0.5, 0, 0.5], ["V", "6c", 0, 0, 0.4121], ["O", "6c", 0, 0, 0.2102], ["O", "6c", 0, 0, 0.3326], ["O", "18h", 0.1607, 0.8393, 0.562], ["H", "6c", 0, 0, 0.2577]], "relaxed_in": "r²SCAN", "starting_structure": "a measured one from the Crystallography Open Database"}, "ground_state": {"method": "r²SCAN", "program": "our DFT code", "energy_above_hull_meV_per_atom": 0, "magnetic_order": "none"}, "notes_on_the_results": {"notes": ["By its imaginary polar vibration the perfect crystal would distort at 0 K, and these numbers are for the undistorted form.", "Charges from +3 to −1 were calculated, in a supercell of 72 atoms whose images lie 9.8 Å apart. There, at one mean-value k-point, away from Γ, VASP relaxed about 19 defect structures with PBEsol, and then, with r²SCAN, the best at each charge that the defect held. A relaxation stops, often at its first step in the second functional, once it is predicted to gain under 4 meV more in the first or 8 meV in the second, and that gain is counted. One that runs out of steps may have up to 50 meV left. The size correction (after Kumagai and Oba) uses a static permittivity taken as 12 to 54 by axis. In our DFT code's perturbation theory with r²SCAN a polar vibration is imaginary, at 21i cm⁻¹, so the crystal has no static permittivity of its own, and that vibration is taken as real and very soft.", "As the Fermi level rises through the gap, the defect's charge goes from +2 to −1. (+2/−1) lies 1.14 eV above the valence-band top and 3.52 eV below the conduction-band bottom. It takes more than one electron at once, but there the charge +1 lies 0.04 eV higher and 0 lies 0.08 eV higher, so near that a negative U isn't shown.", "At a charge of −1, its nearest O (at first 1.00 Å away) moves about 0.1 Å outwards. At a charge of +2, with one unpaired electron and 91% of the atoms' spin on two O, one O atom nearby moves 1.4 Å, into the empty site, and then has 1 O at 1.34 Å.", "At a charge of +2, HSE06 leaves a force of 1.9 eV/Å, net of any in the perfect cell, on an atom, so that state might gain up to some tenths of an eV by relaxing.", "At positive charges the search also started with the atom that has lost its H bonded to a neighbouring one. Where that left a charge with several likely forms, r²SCAN relaxed each, and chose among them. At +1 the hybrid was also run on a form or spin that lay a little higher, and took the lower by its own energies. A lower form that none of the starts leads to isn't ruled out."], "on_the_method": {"known_error": "This sort of defect wasn't checked systematically, but donors' levels deeper than 0.1 eV were 0.3 eV from measured ones on average, and anion vacancies' 0.5 eV."}}, "run_times": {"this_property": ["Our DFT code, r²SCAN single point (18 atoms, 50 k-points): 10 s on 4 vCPUs (AMD EPYC).", "Our DFT code, HSE06 single point with band energies (18 atoms, 25 k-points, bands at 3 k-points): 56 s on 16 vCPUs (AMD EPYC).", "Our DFT code, r²SCAN single point with band energies (18 atoms, 108 k-points, bands at 4 k-points): 11 s on 4 vCPUs (AMD EPYC).", "Our DFT code, r²SCAN DFPT Γ-point phonons, permittivity and Born charges with their ground state (18 atoms, 50 k-points, further k-points of its own for the field's response): 32 s on 16 vCPUs (AMD EPYC).", "pydefect, finite-size charge corrections, 26 runs: 2 to 5 s each on 4 vCPUs, summing to 82 s.", "Its runs, timed or not, include those on the perfect crystal, and the semilocal search for the defect's structures."]}}